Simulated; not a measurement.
{"formula": "PaFe3B", "space_group": "Pm-3m", "property": "plasma frequency and Fermi velocity", "method": {"name": "r²SCAN", "program": "The DFT code and BoltzTraP2 26.3.1", "known_error": "In our tests on 28 metals, its plasma frequencies missed the measured ones by 13% in the median and were mostly too high, most of all in the magnets Fe and FeSn, at 1.7 and 2.6 times the measured."}, "notes": ["BoltzTraP2 interpolated the bands from 140 irreducible k-points. The sums over the Fermi surface are at 300 K, without spin–orbit coupling. The plasma frequency is Drude's, unscreened. All electrons are taken to have one mean free path λ, which isn't calculated. Correlations that make electrons heavier are left out.", "In reality an actinide's 5f bands are much changed by spin–orbit coupling and by correlation, which are left out, so these figures are only a rough guide wherever those bands reach the Fermi level.", "These are the figures of the magnetic order that is given, and can change much with that order.", "The remaining notes are on the crystal's structure and ground state.", "Few compounds of Pa have been made, so a missing competing phase is likelier than usual.", "r²SCAN puts the magnetic metals Cr, Fe and Co too low in energy beside many of their compounds, so one that has been made can seem unstable, most of all where that element is among its competing phases.", "A partly filled 5f shell has several states in r²SCAN, and a calculation can end in one that is up to 0.1 eV per atom above the lowest, with another gap and another ranking of the magnetic orders. In our tests, r²SCAN's volumes for metals with moments on uranium, plutonium or americium ran from 6% too small to 15% too large.", "The ground state's moments on protactinium are the spins alone, without the orbital moments that spin–orbit coupling brings. The real moments on protactinium, and their order, may be quite different, and in many such metals they vanish.", "DFT can miss strong correlation in the 5f bands of protactinium, so the real states at the Fermi level may be quite different.", "r²SCAN can give a metal moments that are too large, or that the real one lacks, and can choose the wrong order."], "structure": {"cell": {"a": 3.95}, "sites": [["Pa", "1a", 0, 0, 0], ["Fe", "3c", 0, 0.5, 0.5], ["B", "1b", 0.5, 0.5, 0.5]], "relaxed_in": "r²SCAN", "starting_structure": "a calculated one from the Open Quantum Materials Database"}, "values": {"plasma_frequency_eV": 3.55, "rms_fermi_velocity_1e5_m_per_s": 4.68, "resistivity_times_mean_free_path_1e-16_ohm_m2": 20.1, "spin_polarisation_of_current_percent": -34}, "ground_state": {"method": "r²SCAN", "program": "dft", "energy_above_hull_meV_per_atom": 127, "magnetic_order": "ferrimagnetic"}, "notes_on_the_results": {"notes": ["The mean plasma frequency is 2.04 eV for the majority spin and 2.90 eV for the minority spin, which add in squares. In these sums the two spins have 0.05 and 0.22 states per eV and atom, with root-mean-square velocities of 6.32 and 4.23 × 10⁵ m/s. With one relaxation time, the current's spin polarisation is 34%, in favour of the minority spin."]}, "run_times": {"this_property": ["r²SCAN single point with band energies, 2 runs (5 atoms, 1,458 k-points, spin-polarised): 13 s (bands at 60 k-points) and 16 s (bands at 140 k-points) on 4 vCPUs (Intel Xeon).", "r²SCAN single point with band energies (5 atoms, 1,458 k-points, bands at 320 k-points, spin-polarised): 10 s on 16 vCPUs (Intel Xeon).", "BoltzTraP2, band interpolation and Boltzmann transport, 2 runs (5 atoms, 8 bands): 8 s (60 irreducible k-points) and 8 s (140 irreducible k-points) on 4 vCPUs (AMD EPYC).", "Together these used 5.7 vCPU-minutes."]}}